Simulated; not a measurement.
{"formula": "KSbCl4", "space_group": "C2/c", "property": "Bader charges", "method": {"name": "r²SCAN+rVV10, with Bader's analysis of the density", "program": "our DFT code", "known_error": "In our tests on over 100 crystals, our DFT code's and VASP's mean charges of an element differed by 0.01 e in the median, and by about 0.3 e at most, in perchlorates, where our DFT code's match a calculation with all the electrons."}, "notes": ["Sites are numbered by element in the order of the structure's list, and are given only where an element's atoms differ by 0.05 e or more.", "A Bader charge is not an oxidation state: in a salt it's usually smaller, and in an alloy it also counts how the atoms share the space.", "Our own script averages the atoms' charges, and gives any maximum of the density on a bond between two like atoms of a non-metal or metalloid to those atoms.", "The values leave out spin–orbit coupling.", "The remaining notes are on the crystal's structure and ground state.", "The gap of a halide in r²SCAN+rVV10 is typically 25 to 35% too narrow, by our tests."], "caution": "The crystal's structure or ground state is in some doubt; see the notes after the results.", "structure": {"cell": {"a": 8.919, "b": 13.855, "c": 6.447, "beta": 117.79}, "sites": [["K", "4e", 0, 0.1193, 0.25], ["Sb", "4e", 0, 0.4387, 0.25], ["Cl", "8f", 0.2794, 0.4292, 0.2103], ["Cl", "8f", 0.1087, 0.3208, 0.5586]], "relaxed_in": "r²SCAN+rVV10", "starting_structure": "a calculated one from the Alexandria database"}, "values": {"mean_charges_e": {"K": 0.87, "Sb": 1.64, "Cl": -0.63}, "charges_of_unlike_sites_e": {"Cl1": -0.68, "Cl2": -0.58}, "mean_basin_volumes_Å3": {"K": 21.1, "Sb": 20.0, "Cl": 32.2}}, "ground_state": {"method": "r²SCAN+rVV10", "program": "our DFT code", "energy_above_hull_meV_per_atom": 25, "magnetic_order": "none"}, "notes_on_the_results": {"notes": ["The basins leave out 4% of the cell, where the density is under 0.001 electrons per bohr³.", "The remaining notes are on the crystal's structure and ground state.", "The crystal's relaxation moved far from the starting structure."]}, "run_times": {"this_property": ["Our DFT code, r²SCAN+rVV10 single point with Bader charges (12 atoms, 105 k-points): 18 s on 16 vCPUs (Intel Xeon)."]}}